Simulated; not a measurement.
{"formula": "MgCrO4", "space_group": "C2/m", "property": "lattice thermal conductivity", "of": {"temperature_K": 300}, "method": {"name": "the phonons' Boltzmann equation with three-phonon, four-phonon and isotope scattering, and wave-like tunnelling between branches, on forces from r²SCAN", "program": "The DFT code, phono3py 4.13 and FourPhonon 1.3, with our own scripts for the force constants", "known_error": "In our test of r²SCAN near 300 K on 7 crystals with such strongly damped phonons, it was typically a factor of 1.4 from the measured value, and mostly too low."}, "notes": ["The crystal is taken as perfectly ordered, and any mixing of its elements on one kind of site, as in a solid solution, would usually lower the conductivity, and greatly if their masses differ widely.", "The conductivity is a mean over directions, for the perfect lattice as it is at 0 K, whether or not that survives to this temperature.", "The force constants were fitted to the forces in 70 randomly displaced supercells, with Born charges found by perturbation theory with r²SCAN.", "The strongest bonds set the cubic forces' share, which says little of a loosely held atom.", "The carriers' medians are weighted by the heat that each mode carries, and that of the free path needn't be the product of the other two. These medians follow whichever modes still carry the heat, so more scattering can raise them.", "Branches are counted from the lowest at each wavevector.", "The phonons' mesh has 250 wavevectors, and a listed mode's share of the heat is that of all its equivalent wavevectors together. The modes nearest Γ also stand for the longer waves that the mesh misses, so their shares, and those of the lowest frequencies, depend on the mesh. The four-phonon rates are sampled at random, so the lifetime and share of a mode that is scattered mostly that way can be far off.", "Tunnelling between branches is in the conductivity, and is left out of the shares of the heat and of the medians.", "An element's sites are numbered in the order in which the structure lists them.", "Wavevectors q are in the reciprocal axes of the conventional cell.", "The remaining notes are on the crystal's structure and ground state.", "A real form can lie above another if it is made at high pressure or temperature. DFT can also misrank two forms, as r²SCAN puts rutile above anatase, and hcp Co above bcc.", "In a chromate or an alkali metal's vanadate, the gap in r²SCAN can be too wide, as four were by 15 to 23% in our tests."], "caution": "Some of these results are doubtful; see the notes after them.", "values": {"conductivity_W_per_m_K": 1.6, "conductivity_by_axis_W_per_m_K": {"a": 1.7, "b": 1.4, "c": 1.8}, "principal_conductivities_W_per_m_K": [1.4, 1.6, 1.8], "isotopically_pure_conductivity_W_per_m_K": 1.6, "conductivity_in_100_nm_grains_W_per_m_K": 1.6, "conductivity_by_axis_within_one_100_nm_grain_W_per_m_K": {"a": 1.6, "b": 1.4, "c": 1.7}, "frequency_below_which_heat_is_carried_in_100_nm_grains_cm-1": {"50%": 123, "90%": 339}, "percent_of_heat_by_the_lowest_three_branches_in_100_nm_grains": 26, "lattice_thermal_diffusivity_mm2_per_s": 0.68, "isochoric_heat_capacity_MJ_per_m3_K": 2.39, "heat_carriers": {"median_free_path_nm": 2.0, "median_speed_km_per_s": 2.2, "median_lifetime_ps": 1.0, "percent_of_heat_capacity_that_carries_half_the_heat": 4.5}, "frequency_below_which_heat_is_carried_cm-1": {"50%": 113, "90%": 330}, "percent_of_heat_by_frequency_cm-1": {"0 to 50": 20, "50 to 100": 25, "100 to 150": 16, "150 to 200": 13, "200 to 250": 8, "250 to 300": 6, "300 to 350": 4, "350 to 400": 3, "400 to 450": 3, "over 450": 3}, "percent_of_heat_by_branch": {"1": 6, "2": 16, "3": 8, "4": 6, "5": 7, "6": 4, "7 to 72": 53}, "modes_that_carry_the_most_heat": [{"branch": 2, "at": "q = (0, 0, 1/5)", "equivalent_wavevectors": 2, "frequency_cm-1": 34, "speed_km_per_s": 3.3, "lifetime_ps": 14, "percent_of_heat": 3.9}, {"branch": 2, "at": "q = (1/5, 0, 0)", "equivalent_wavevectors": 2, "frequency_cm-1": 32, "speed_km_per_s": 4.5, "lifetime_ps": 8.0, "percent_of_heat": 2.7}, {"branch": 2, "at": "q = (1/5, 1/5, 0)", "equivalent_wavevectors": 4, "frequency_cm-1": 33, "speed_km_per_s": 3.2, "lifetime_ps": 6.9, "percent_of_heat": 2.3}, {"branch": 2, "at": "q = (0, 1/5, 1/5)", "equivalent_wavevectors": 4, "frequency_cm-1": 47, "speed_km_per_s": 3.8, "lifetime_ps": 3.5, "percent_of_heat": 2.0}, {"branch": 1, "at": "q = (2/5, 0, 0)", "equivalent_wavevectors": 2, "frequency_cm-1": 44, "speed_km_per_s": 3.5, "lifetime_ps": 11, "percent_of_heat": 1.9}, {"branch": 2, "at": "q = (1/5, 0, −1/5)", "equivalent_wavevectors": 2, "frequency_cm-1": 46, "speed_km_per_s": 4.3, "lifetime_ps": 4.0, "percent_of_heat": 1.8}, {"branch": 3, "at": "q = (1/5, 2/5, 0)", "equivalent_wavevectors": 4, "frequency_cm-1": 60, "speed_km_per_s": 4.0, "lifetime_ps": 2.9, "percent_of_heat": 1.3}, {"branch": 5, "at": "q = (1/5, 0, −1/5)", "equivalent_wavevectors": 2, "frequency_cm-1": 79, "speed_km_per_s": 6.6, "lifetime_ps": 1.0, "percent_of_heat": 1.1}], "heat_capacity_weighted_anharmonic_linewidth_percent_of_frequency": 6.9, "that_linewidth_without_four_phonon_scattering_percent": 2.8, "cubic_forces_at_classical_thermal_displacements_percent_of_harmonic": 14, "four_phonon_percent_of_heat_carrying_phonons_scattering": 38, "tunnelling_percent_of_conductivity": 39}, "structure": {"cell": {"a": 9.92, "b": 9.125, "c": 6.743, "beta": 103.89}, "sites": [["Mg", "4g", 0, 0.1806, 0], ["Mg", "4i", 0.2043, 0, 0.3641], ["Cr", "4h", 0, 0.2551, 0.5], ["Cr", "4i", 0.2754, 0, 0.9108], ["O", "4i", 0.143, 0, 0.0373], ["O", "4i", 0.2135, 0, 0.6667], ["O", "8j", 0.0441, 0.1556, 0.3167], ["O", "8j", 0.133, 0.3533, 0.6038], ["O", "8j", 0.136, 0.3524, 0.0233]], "relaxed_in": "r²SCAN", "starting_structure": "a calculated one from the Materials Project"}, "ground_state": {"method": "r²SCAN", "program": "dft", "energy_above_hull_meV_per_atom": 14, "magnetic_order": "none"}, "notes_on_the_results": {"notes": ["The direction of the lowest principal value lies along b.", "The conductivity would be 90% higher without four-phonon scattering, and 1% lower in the relaxation-time approximation. The rise without four-phonon scattering is more than those collisions' share suggests, partly since it rests on modes with little other scattering, which are sampled coarsely.", "Our own correction for the longest sound waves, which phono3py's mesh samples poorly, gives 5% of the conductivity.", "The grains' walls are taken to scatter every phonon. The conductivity in grains includes 0.63 W/(m K) of tunnelling, which was calculated again with the walls' scattering added to the modes' widths. The values by axis within one grain include tunnelling.", "Tunnelling isn't calculated again for the mean values without four-phonon scattering and with one isotope of each element, but is held at 0.63 W/(m K).", "By the fitted force constants, the lowest optical mode at Γ is 42 cm⁻¹, with 94% of its kinetic energy on O (80% on O4); and the lowest mode of the waves that double the cell, at q = (1, 0, 1/2), is 12 cm⁻¹, with 93% of its kinetic energy on O (77% on O5). Under 40 cm⁻¹ the fit can be off by tens of cm⁻¹, and can hide a weak instability. A mode can be low because its atoms are heavy, so these shares needn't show which atom is held most loosely. But a separate calculation by frozen waves gave 28 cm⁻¹ for the lowest mode of the waves that double the cell. So at least one of the two calculations is off there, and the conductivity may be too.", "At 300 K its phonons are strongly damped. Heat then also shifts their frequencies, which is left out, and can change the value by a third or more.", "The widths and the four-phonon share may be too high, and the conductivity too low, since the crystal has stiff bonds, with phonons up to 1079 cm⁻¹, and where such bonds swing, as in a molecular ion, this method can overstate four-phonon scattering.", "A separate calculation of its harmonic spectrum, by frozen waves, found no imaginary mode at its own wavevectors.", "The remaining notes are on the crystal's structure and ground state.", "The crystal lies 14 meV per atom above another structure of this formula, one from the Materials Project in space group Cmcm."]}, "run_times": {"this_property": ["Drawing of randomly displaced supercells: 3 s on 4 vCPUs (Intel Xeon).", "r²SCAN single point, 68 runs: from 10 s (96 atoms, 4 k-points) to 38 s (120 atoms, 2×2×2 k-mesh) on 16 vCPUs (AMD EPYC), summing to 19 min.", "r²SCAN single point, 6 runs (72 atoms, 4 k-points): 23 to 38 s each on 4 vCPUs (AMD EPYC), summing to 3.1 min.", "r²SCAN DFPT permittivity and Born charges with their ground state (24 atoms, 50 k-points, further k-points of its own for the field's response): 57 s on 4 vCPUs (Intel Xeon 6975P-C).", "phono3py and FourPhonon, phonon Boltzmann transport with three-phonon scattering and randomly sampled four-phonon processes, after a fit of force constants to given forces (24 atoms, 250 three-phonon q-points): 7.2 min on 16 vCPUs (AMD EPYC).", "Together these used 7.3 vCPU-hours."]}}